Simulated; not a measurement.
{"formula": "Sr2AuSn", "space_group": "P4/mmm", "property": "Bader charges", "method": {"name": "r²SCAN, with Bader's analysis of the density", "program": "our DFT code", "known_error": "In our tests on over 100 crystals, our DFT code's and VASP's mean charges of an element differed by 0.01 e in the median, and by about 0.3 e at most, in perchlorates, where our DFT code's match a calculation with all the electrons."}, "notes": ["A Bader charge is not an oxidation state: in a salt it's usually smaller, and in an alloy it also counts how the atoms share the space.", "Our own script averages the atoms' charges, and gives any maximum of the density on a bond between two like atoms of a non-metal or metalloid to those atoms.", "Electrons between the atoms, as in an electride, count as an atom's unless the density has a maximum there.", "The values leave out spin–orbit coupling."], "values": {"mean_charges_e": {"Sr": 1.35, "Au": -1.22, "Sn": -1.48}, "mean_basin_volumes_Å3": {"Sr": 20.4, "Au": 38.0, "Sn": 43.5}}, "structure": {"cell": {"a": 5.693, "c": 3.777}, "sites": [["Sr", "2e", 0, 0.5, 0.5], ["Au", "1a", 0, 0, 0], ["Sn", "1c", 0.5, 0.5, 0]], "relaxed_in": "r²SCAN", "starting_structure": "a calculated one from the Alexandria database"}, "ground_state": {"method": "r²SCAN", "program": "our DFT code", "energy_above_hull_meV_per_atom": 85, "magnetic_order": "none"}, "run_times": {"this_property": ["Our DFT code, r²SCAN single point with Bader charges (4 atoms, 1,764 k-points): 33 s on 4 vCPUs (Intel Xeon)."]}}